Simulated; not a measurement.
{"formula": "Pt6Cu5Sn", "space_group": "Immm", "property": "Mössbauer parameters", "of": {"nucleus": "119Sn"}, "method": {"name": "r²SCAN", "program": "dft", "known_error": "In our tests its isomer shifts missed 27 measured ones by 0.12 mm/s on average, and its splittings were typically a quarter off, and too large for tin(II)."}, "notes": ["The parameters are for atoms at rest. Velocities are for the γ ray of 23.87 keV. The splitting has the sign of eQVzz, for the excited level's tabulated quadrupole moment Q of −132 mb (Stone, IAEA, INDC(NDS)-0833, 2021).", "The isomer shift is against CaSnO₃ or SnO₂, from the density at the nucleus by a straight line that is fitted to the measured shifts of 27 sites. How well it ranks similar crystals hasn't been tested.", "Spin–orbit coupling is left out, which can move the gradients at and beside Pt and Sn. In our tests it moved some heavy elements' by next to nothing, and Bi's in Bi₂Se₃ by over half."], "structure": {"cell": {"a": 3.988, "b": 7.106, "c": 11.943}, "sites": [["Pt", "4g", 0, 0.2384, 0], ["Pt", "8l", 0, 0.2544, 0.3314], ["Cu", "2b", 0, 0.5, 0.5], ["Cu", "4i", 0, 0, 0.1698], ["Cu", "4j", 0.5, 0, 0.3288], ["Sn", "2c", 0.5, 0.5, 0]], "relaxed_in": "r²SCAN", "starting_structure": "a calculated one from the Alexandria database"}, "values": {"sites": {"Sn": {"isomer_shift_mm_per_s": 1.22, "quadrupole_splitting_mm_per_s": 0.51, "Vzz_1e21_V_per_m2": -5.92, "asymmetry": 0.54, "Vzz_axis": "along b"}}}, "ground_state": {"method": "r²SCAN", "program": "dft", "energy_above_hull_meV_per_atom": 1, "magnetic_order": "none"}, "notes_on_the_results": {"notes": ["By Löwdin's projections, Sn's valence shell holds 1.37 s and 2.81 p electrons, of which the p orbital along the axis of Vzz holds 0.97 electrons, and the two across it 0.92 each on average. These counts move charge from anions to cations, so they compare only between sites with like neighbours, and to about 0.03 electron. In our tests an imbalance of under 0.2 electron followed the gradient poorly. In a few test crystals an s electron was worth about +3.6 mm/s of shift, and a p electron −0.4."]}, "run_times": {"this_property": ["r²SCAN single point with electric field gradients, 2 runs (12 atoms): 15 s (540 k-points) and 26 s (1,152 k-points) on 16 vCPUs (AMD EPYC).", "r²SCAN single point (12 atoms, 540 k-points): 20 s on 16 vCPUs (AMD EPYC).", "Together these used 16 vCPU-minutes."]}}